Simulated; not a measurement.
{"formula": "CsVMoF6", "space_group": "Imma", "property": "relaxed structure and formation energy", "method": {"name": "r²SCAN+U (U = 1 eV on V and 2.7 eV on Mo)", "program": "dft", "known_error": "On oxides and halides with a U in our tests, it missed measured formation enthalpies by 0.03 eV per atom and volumes by 1% on average. Its competing phases and elements may have used any of our builds. Put on one zero, their energies agreed within 0.13 meV per atom in nine of ten, but about one magnetic run in fifty ended in another state."}, "notes": ["A learned potential took the relaxation's first steps, and DFT finished it. No distortion of lower symmetry was looked for, except any that an order of spins or orbitals brings, so the crystal may be unstable against one.", "The hull is built from a list of measured and predicted phases of these elements, in the same method. Most of those were relaxed by a learned potential and then loosely by DFT, which in a few left the potential's cell as it was.", "The energies of the metals with a U, and of O₂, F₂ and Cl₂, each have a shift that is fitted to measured formation enthalpies.", "In our tests on fluorides of Cr and Co, the method favoured the metal's higher valence by about 0.2 eV per metal atom, which bears on the energy above the hull.", "A label such as F1 counts that element's sites, in the structure's order.", "The formation energy is relative to bcc Cs, V's fitted energy, Mo's fitted energy and F₂'s fitted energy.", "Our list of phases has no other structure of this formula, so none was compared.", "The gap in r²SCAN+U may be too narrow, but a U on Mo or W can also open a gap in a crystal that is really a metal.", "r²SCAN+U can choose the wrong magnetic order, or give one to a crystal that really has none."], "caution": "Some of these results are doubtful; see the notes after them.", "values": {"formation_energy_eV_per_atom": -2.968, "energy_above_hull_meV_per_atom": 18, "band_gap_eV": 1.44, "gap_is_direct": true, "least_direct_gap_eV": 1.44, "density_g_per_cm3": 4.19, "volume_Å3_per_atom": 17.32, "magnetic_order": "ferromagnetic", "kind_of_order_is_decided_in_this_method": false, "net_moment_μB_per_formula_unit": 6.0, "dimensions_of_bonding": 3, "is_polar": false, "nearest_neighbours_Å": {"Mo–F": 2.05, "V–F": 2.05, "Cs–F": 3.04}, "neighbours": {"Cs": "10 F at 3.04 to 3.66 Å [4 more F at 3.81 to 3.90 Å]", "V": "6 F (2 at 2.05 and 4 at 2.09 Å) [VF₆ octahedron, angles 85 to 95°]", "Mo": "6 F (4 at 2.05 and 2 at 2.08 Å) [MoF₆ octahedron, angles 84 to 96°]", "F1": "2 V at 2.05 Å (136° apart) and 1 Cs at 3.04 Å", "F2": "2 Mo at 2.08 Å (133° apart) and 1 Cs at 3.42 Å", "F3": "1 Mo at 2.05 Å, 1 V at 2.09 Å (Mo–F–V 134°) and 2 Cs at 3.23 and 3.66 Å"}, "shortest_distances_of_other_pairs_Å": {"V–V": 3.8, "V–Mo": 3.8, "Mo–Mo": 3.82}, "lowest_mixture_of_other_formulas": [{"formula": "CsV2F6", "space_group": "Fd-3m", "share_of_atoms": 0.5, "formation_energy_eV_per_atom": -3.189, "structure_is_from": "our own calculations"}, {"formula": "CsMoF4", "space_group": "P2_1/c", "share_of_atoms": 0.333, "formation_energy_eV_per_atom": -2.93, "structure_is_from": "Alexandria"}, {"formula": "MoF3", "space_group": "R-3c", "share_of_atoms": 0.148, "formation_energy_eV_per_atom": -2.795, "structure_is_from": "the Materials Project"}, {"formula": "Mo", "share_of_atoms": 0.018}], "energy_above_that_mixture_meV_per_atom": 18}, "structure": {"cell": {"a": 7.591, "b": 7.647, "c": 10.742}, "sites": [["Cs", "4e", 0, 0.25, 0.6048], ["V", "4c", 0.25, 0.25, 0.25], ["Mo", "4a", 0, 0, 0], ["F", "4e", 0, 0.25, 0.3216], ["F", "4e", 0, 0.25, 0.9228], ["F", "16j", 0.2011, 0.0505, 0.1222]], "relaxed_in": "r²SCAN+U (U = 1 eV on V and 2.7 eV on Mo)", "before_relaxation": {"source": "a calculated one from the Alexandria database", "space_group": "Imma", "cell": {"a": 7.745, "b": 7.835, "c": 10.983}, "sites": [["Cs", "4e", 0, 0.25, 0.6035], ["V", "4c", 0.25, 0.25, 0.25], ["Mo", "4a", 0, 0, 0], ["F", "4e", 0, 0.25, 0.3218], ["F", "4e", 0, 0.25, 0.926], ["F", "16j", 0.1994, 0.0514, 0.1226]]}}, "notes_on_the_results": {"notes": ["The lowest orders that were compared lie within 1 meV per magnetic atom of each other, so in this method the crystal would order only below about 10 K, if at all, unless other pairs of spins couple more strongly.", "Through its 6 F, V shares corners with 2 V (V–F–V 136°) and 4 Mo. Through its 6 F, Mo shares corners with 4 V and 2 Mo (Mo–F–Mo 133°). That count leaves out Cs.", "The lowest calculated mixture of competing phases rests on the fitted energy of Mo, with which that metal's compounds are usually off by 0.1 eV for each of its atoms, and seldom by over 0.3. Alloys and other metal-rich compounds of Mo are left out in r²SCAN+U, and one of them might lower the mixture.", "The magnetic order is undecided, since the lowest states are too close to rank with confidence.", "Occupations of the d shells' natural orbitals, out of 1 for each spin, with U = 2.7 eV on Mo and 1 eV on V: V, majority 1.00, 0.99, 0.98, 0.12, 0.10 and minority 0.10, 0.09, 0.04, 0.03 × 2; Mo, majority 0.98 × 3, 0.25, 0.23 and minority 0.21, 0.19, 0.09 × 2, 0.08.", "The band gap is direct, at the zone-boundary point k = (0, 0, 1). Both edges of the gap belong to the majority spin. Here k is in the reciprocal axes of the conventional cell."]}, "run_times": {"relaxation_and_ground_state": ["The learned potential PET-OMat, first guess at the structure, which DFT may not use (18 atoms): 14 s on 4 vCPUs (Intel Xeon).", "r²SCAN+U single point, 8 runs (18 atoms): from 16 s (3×3×3 k-mesh, light settings) to 30 s (4×4×4 k-mesh, spin-polarised, light settings) on 4 vCPUs (Intel Xeon), summing to 2.9 min.", "r²SCAN+U single point, 11 runs (spin-polarised): from 11 s (18 atoms, 3×3×3 k-mesh, light settings) to 46 s (36 atoms, 64 k-points) on 16 vCPUs (Intel Xeon), summing to 3.9 min.", "r²SCAN+U relaxation (18 atoms, 3×3×3 k-mesh, spin-polarised, 5 steps): 20 s on 16 vCPUs (Intel Xeon).", "r²SCAN+U single point with band energies, 2 runs (18 atoms, 128 k-points, spin-polarised): 14 s (bands at 8 k-points) and 37 s (bands at 54 k-points) on 16 vCPUs (Intel Xeon).", "Together these used 94 vCPU-minutes."]}}